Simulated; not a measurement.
{"formula": "AgInS2", "space_group": "Pna2_1", "property": "doping limits", "method": {"name": "r²SCAN supercells of the charged native defects, at one k-point, corrected for their size, and set against HSE06's band edges", "program": "VASP 6.6.1, with our DFT code for the band edges and the permittivity, and pydefect 0.10.1 for the correction", "known_error": "Where two crystals' limits differed by 0.75 eV or more, the one with the lower value had reached the higher measured carrier density in 26 of 26 p-type pairs, mostly against three oxides, and 36 of 47 n-type ones, and in wide gaps the limits can be too hopeful by 0.7 eV or more."}, "notes": ["The limits are from vacancies of Ag, In and S; interstitial Ag, In and S; the antisites S on Ag, S on In, Ag on S, In on S, In on Ag and Ag on In. Net charges are in brackets, with any spin. With its electrons paired, each is taken at its usual charges, or, if it has none, at growing charges of both signs, up to one that is too great for it, and beyond 4 only as far as its ions' full charges lead. Unpaired electrons are tried where one of those states has a level for them. A listed state needn't be the defect's stable one anywhere in the gap, and at a high charge may include carriers that the host traps beside it. The supercell has 48 atoms, and its images lie 9.8 Å apart. There, at one mean-value k-point, away from Γ, VASP relaxed 71 defect structures with PBEsol, and then, with r²SCAN, each defect's best at each charge that it held. A relaxation stops, often at its first step in the second functional, once it is predicted to gain under 4 meV more in the first or 8 meV in the second, and that gain is counted. One that runs out of steps may have up to 50 meV left. The size correction (after Kumagai and Oba) uses a static permittivity of 9.1 to 9.7 by axis.", "A limit is the Fermi level at which the first of these native defects costs nothing, and says nothing of whether a dopant dissolves or is shallow.", "The remaining notes are on the crystal's structure and ground state.", "r²SCAN puts Cu's and Ag's filled d levels too high, so such a compound's gap is typically 0.6 to 1.1 eV too narrow, and can close."], "caution": "Some of these results are doubtful; see the notes after them.", "structure": {"cell": {"a": 7.049, "b": 8.297, "c": 6.744}, "sites": [["Ag", "4a", 0.0883, 0.124, 0], ["In", "4a", 0.0771, 0.6258, -0.0046], ["S", "4a", 0.0719, 0.6217, 0.3637], ["S", "4a", 0.0892, 0.1285, 0.3786]], "relaxed_in": "r²SCAN", "starting_structure": "a measured one from the Crystallography Open Database"}, "values": {"host_band_gap_eV": 1.6, "p_type_limit_above_valence_band_eV": 0.17, "n_type_limit_below_conduction_band_eV": -0.16, "growth_for_these_limits": "the best for each doping"}, "ground_state": {"method": "r²SCAN", "program": "our DFT code", "energy_above_hull_meV_per_atom": 0, "magnetic_order": "none"}, "notes_on_the_results": {"notes": ["Aligned by the mean electrostatic potential, HSE06's valence-band top lies 0.47 eV below r²SCAN's, and its conduction-band bottom 0.18 eV above r²SCAN's, whose gap is 0.96 eV with the supercell's settings. The chemical potentials are bounded by the crystal's competing phases, calculated in our DFT code with r²SCAN at 0 K. Any lower form of its own formula is ignored.", "p-type limit: 0.17 eV, counted from the valence-band top into the gap. With the Fermi level there, In on Ag (2+) costs nothing. By HSE06's edges that is too near the edge to tell whether p-type doping is hindered. This is in the growth that favours p-type doping most, with chemical potentials, counted from the elements at 0 K, of −0.17 eV for Ag, −2.06 eV for In and −0.04 eV for S, in equilibrium with solid Ag₂S from the Materials Project and solid AgS₂ (structure by analogy). The limit depends on how stable solid AgS₂ really is, for which only a predicted structure was used.", "In that growth, with the Fermi level at the valence-band top, the formation energies, in the order in which the donors would pin it, are −0.35 eV for In on Ag (2+), −0.02 eV for interstitial Ag (+), 1.18 eV for interstitial In (3+), 0.92 eV for the S vacancy (2+), 2.42 eV for In on S (3+), 1.69 eV for interstitial In (2+, spin 1/2), 1.12 eV for In on Ag (+, spin 1/2), 1.37 eV for S on Ag (+), 1.51 eV for Ag on S (+), 1.64 eV for S on In (+), 3.28 eV for In on S (2+, spin 1/2), 2.37 eV for interstitial In (+), 2.39 eV for the S vacancy (+, spin 1/2) and 3.52 eV for In on S (+). In on Ag (2+) has 4 S at 2.49 Å, where Ag had 4 S at 2.56 Å.", "n-type limit: −0.16 eV, counted from the conduction-band bottom into the gap, and so inside the band. Only with the Fermi level there would the Ag vacancy (−) cost nothing. By HSE06's edges that is too near the edge to tell whether n-type doping is hindered. This is in the growth that favours n-type doping most, with chemical potentials, counted from the elements at 0 K, of 0.00 eV for Ag, −1.55 eV for In and −0.37 eV for S, in equilibrium with elemental Ag and solid Ag₂S from the Materials Project.", "In that growth, with the Fermi level at the conduction-band bottom, the formation energies, in the order in which the acceptors would pin it, are 0.16 eV for the Ag vacancy (−), 0.36 eV for Ag on In (2−), 1.79 eV for the In vacancy (3−), 0.63 eV for Ag on In (−, spin 1/2), 1.83 eV for the In vacancy (2−, spin 1/2), 1.97 eV for interstitial S (2−), 2.28 eV for the S vacancy (2−), 1.84 eV for the S vacancy (−, spin 1/2), 2.17 eV for interstitial S (−, spin 1/2), 6.75 eV for In on S (3−), 5.06 eV for In on S (2−, spin 1/2), 2.66 eV for Ag on S (−) and 4.04 eV for In on S (−). Where a defect costs more at a greater charge, by these energies it never takes that charge with the Fermi level in the gap. For Ag on S (3−) there is only a rough estimate from PBEsol, by which it would pin the Fermi level later. Around the Ag vacancy (−), its 4 nearest S (at first 2.56 Å away) move about 0.1 Å inwards.", "S on Ag (3+), S on Ag (2+), S on In (3+), S on In (2+), Ag on S (3+), Ag on S (2+), In on S (5+) and In on S (4+) are left out, since each doesn't hold that charge here, and takes electrons from the valence band or from distant atoms. Whether a defect holds a charge was tested only in PBEsol or r²SCAN, so a state that is left out might be held with the Fermi level between r²SCAN's band edge and HSE06's. The p-type limit lies beyond r²SCAN's own band edge, so such a state could pin the Fermi level sooner. A hole or an electron in a wide orbital that is made of a band's own states is taken to move with that band's edge from r²SCAN to HSE06. The formation energies above include that change, which is 0.36 eV for In on S (3−).", "Another form of this crystal is 1 meV per atom lower, so this one may be unstable to a distortion that this supercell can't hold."]}, "run_times": {"this_property": ["Our DFT code, r²SCAN single point (16 atoms, 36 k-points): 14 s on 4 vCPUs (AMD EPYC).", "Our DFT code, HSE06 single point (16 atoms, 54 k-points): 3.7 min on 16 vCPUs (AMD EPYC).", "Our DFT code, r²SCAN single point with band energies (16 atoms, 54 k-points, bands at 4 k-points): 22 s on 4 vCPUs (AMD EPYC).", "Our DFT code, r²SCAN DFPT Γ-point phonons, permittivity and Born charges with their ground state (16 atoms, 72 k-points, 294-point k-mesh for the density and further k-points of its own for the field's response): 3.9 min on 16 vCPUs (AMD EPYC).", "pydefect, finite-size charge corrections, 98 runs: 2 to 3 s each on 4 vCPUs, summing to 3.7 min.", "Its runs, timed or not, include those on the perfect crystal, and any on an element, but not those behind its hull of competing phases."]}}